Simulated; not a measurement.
{"formula": "LaMg3Pt2", "space_group": "Immm", "property": "plasma frequency and Fermi velocity", "method": {"name": "r²SCAN", "program": "The DFT code and BoltzTraP2 26.3.1", "known_error": "In our tests on 28 metals, its plasma frequencies missed the measured ones by 13% in the median and were mostly too high, most of all in the magnets Fe and FeSn, at 1.7 and 2.6 times the measured."}, "notes": ["BoltzTraP2 interpolated the bands from 967 irreducible k-points. The sums over the Fermi surface are at 300 K, without spin–orbit coupling. The plasma frequency is Drude's, unscreened. All electrons are taken to have one mean free path λ, which isn't calculated. Correlations that make electrons heavier are left out."], "structure": {"cell": {"a": 4.05, "b": 9.25, "c": 13.853}, "sites": [["La", "4i", 0, 0, 0.1339], ["Mg", "4g", 0, 0.345, 0], ["Mg", "8l", 0, 0.1859, 0.3383], ["Pt", "4h", 0, 0.3456, 0.5], ["Pt", "4j", 0.5, 0, 0.3127]], "relaxed_in": "r²SCAN", "starting_structure": "a calculated one from the Alexandria database"}, "values": {"plasma_frequency_eV": 3.58, "rms_fermi_velocity_1e5_m_per_s": 5.13, "resistivity_times_mean_free_path_1e-16_ohm_m2": 21.5, "lowest_plasma_frequency_eV": 2.64, "highest_plasma_frequency_eV": 4.38, "resistivity_times_mean_free_path_along_best_axis_1e-16_ohm_m2": 14.3, "resistivity_times_mean_free_path_along_worst_axis_1e-16_ohm_m2": 35.6}, "ground_state": {"method": "r²SCAN", "program": "dft", "energy_above_hull_meV_per_atom": 88, "magnetic_order": "none"}, "notes_on_the_results": {"notes": ["The plasma frequency is 4.38 eV along a, 3.51 along b and 2.64 along c, with a root mean square of 3.58. On their own k-mesh, these sums have 0.40 states per eV and atom at the Fermi level.", "The resistivity times λ is 14.3 × 10⁻¹⁶ Ω m² along a, 24.1 along b and 35.6 along c, with a harmonic mean of 21.5."]}, "run_times": {"this_property": ["r²SCAN single point with band energies, 7 runs (12 atoms, 216 k-points): from 9 s (bands at 144 k-points) to 66 s (bands at 320 k-points) on 16 vCPUs, summing to 3.8 min.", "BoltzTraP2, band interpolation and Boltzmann transport, 4 runs (12 atoms): from 5 s (8 bands, 144 irreducible k-points) to 9 s (8 bands, 967 irreducible k-points) on 4 vCPUs (AMD EPYC), summing to 26 s.", "Together these used 63 vCPU-minutes."]}}